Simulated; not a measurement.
{"formula": "CuCd(SeO3)2", "space_group": "P2_1/c", "property": "relaxed structure and ground state", "method": {"name": "r²SCAN", "program": "dft", "in_general": "The crystal is relaxed with density functional theory in a plane-wave PAW code, using r²SCAN, a meta-GGA functional, with spin. DFT starts from a learned potential's guess (PET-MAD or PET-OMat) where that lies near the starting structure, and from the starting structure too where the guess goes far. A few collinear magnetic orders are tried wherever a moment survives, and the relaxation keeps the starting symmetry unless such an order lowers it. All this is at 0 K, for perfectly ordered crystals, without zero-point energy, spin–orbit coupling, a Hubbard U or long-range dispersion forces.", "caveats": ["r²SCAN binds monovalent Cu in oxides too weakly against divalent Cu and the metal, by about 0.1 eV for each Cu atom in our test against measurement. So it makes Cu₂O unstable against CuO and Cu, though the real one is stable."]}, "notes": ["r²SCAN binds monovalent Cu in oxides too weakly against divalent Cu and the metal, by about 0.1 eV for each Cu atom in our test against measurement. So it makes Cu₂O unstable against CuO and Cu, though the real one is stable."], "values": {"volume_Å3_per_atom": 14.3, "density_g_per_cm3": 4.99, "formation_energy_eV_per_atom": -0.96, "cohesive_energy_eV_per_atom": 3.67, "band_gap_eV": 1.74, "least_direct_gap_eV": 1.74, "magnetic_order": "antiferromagnetic", "net_spin_moment_μB_per_formula_unit": 0.0, "largest_atomic_spin_moment_μB": 0.68}, "structure": {"cell": {"a": 7.495, "b": 10.497, "c": 7.285, "beta": 93.77}, "sites": [["Cu", "4e", 0.1842, 0.0837, 0.4755], ["Cd", "4e", 0.241, 0.0466, 0.0173], ["Se", "4e", 0.0657, 0.7217, 0.7471], ["Se", "4e", 0.4437, 0.6044, 0.1962], ["O", "4e", 0.0417, 0.6244, 0.9314], ["O", "4e", 0.0422, 0.6135, 0.5718], ["O", "4e", 0.141, 0.2063, 0.2726], ["O", "4e", 0.2842, 0.0134, 0.7101], ["O", "4e", 0.3678, 0.012, 0.3315], ["O", "4e", 0.4797, 0.633, 0.4236]], "relaxed_in": "r²SCAN", "starting_structure": "a measured one from the Crystallography Open Database", "before_relaxation": {"space_group": "P2_1/c", "cell": {"a": 7.515, "b": 10.394, "c": 7.257, "beta": 94.4}, "sites": [["Cu", "4e", 0.1835, 0.0819, 0.4769], ["Cd", "4e", 0.2396, 0.0497, 0.0134], ["Se", "4e", 0.0676, 0.7201, 0.7462], ["Se", "4e", 0.4468, 0.6071, 0.1975], ["O", "4e", 0.0433, 0.6198, 0.9278], ["O", "4e", 0.0477, 0.6139, 0.5687], ["O", "4e", 0.139, 0.2109, 0.2787], ["O", "4e", 0.2882, 0.011, 0.7123], ["O", "4e", 0.3685, 0.0144, 0.3305], ["O", "4e", 0.4866, 0.6382, 0.424]]}}, "measured": ["Measured at an unlisted temperature: a = 7.515 Å, b = 10.394 Å, c = 7.257 Å and β = 94.40° (Cao et al., Dalton Transactions, 2015; COD 7035127). The relaxed volume is 1.2% larger. In the measured cell, the relaxed fractional coordinates put every atom within 0.08 Å of its measured place."], "notes_on_the_results": {"notes": ["Relaxed CuCd(SeO₃)₂: space group P2_1/c, 40 atoms in the primitive cell, 14.30 Å³ per atom, 4.99 g/cm³", "Neighbours: Cu has 5 O (4 at 1.91 to 1.97 and 1 at 2.44 Å). Cd has 7 O at 2.29 to 2.72 Å [1 more O at 3.21 Å]. Se1 and Se2 have 3 O at 1.69 to 1.74 Å [SeO₃ trigonal pyramid]. O1 has 1 Se at 1.71 Å and 2 Cu at 1.91 and 2.44 Å. O2 has 1 Se at 1.71 Å and 2 Cd at 2.29 and 2.30 Å. O3 and O5 have 1 Se at 1.72 to 1.74 Å, 1 Cu at 1.94 to 1.97 Å (Se–O–Cu 117°) and 1 Cd at 2.45 to 2.65 Å. O4 has 1 Se at 1.73 Å, 1 Cu at 1.96 Å (Se–O–Cu 116°) and 1 Cd at 2.31 Å. O6 has 1 Se at 1.69 Å and 2 Cd at 2.30 and 2.72 Å. The shortest Cu–Cu distance is 3.31 Å, Cu–Cd 3.41 Å and Cd–Cd 3.74 Å.", "Formation energy: −0.960 eV per atom, from fcc Cu (space group Fm-3m), hcp Cd (space group P6_3/mmc), trigonal Se (space group P3_121) and O₂ molecules.", "Magnetism: antiferromagnetic, with no net moment. Spins are parallel out to 3.31 Å, and opposed in 1/3 of the Cu–Cu pairs at 5.04 Å and in none at 6.69 Å. The spins form (100) layers 2.8 to 4.7 Å apart, two up and two down. The moments within atomic spheres, whose radii are about 0.4 of each atom's shortest bond and so grow with it, are Cu ±0.68, O1 ±0.07, O3 ±0.07, O4 ±0.05, O5 ±0.07 μB.", "This is the lowest state found from 14 collinear starts. On the structure relaxed from parallel spins, rougher runs with fewer k-points give the states these energies in meV per Cu, by the share of Cu–Cu pairs that are opposed: this order (none at 3.31 Å and 1/3 at 5.04 Å), −1.2; all at 3.31 Å and 1/3 at 5.04 Å, −0.3; parallel, 0; none at 3.31 Å and 2/3 at 5.04 Å, +0.7. With the full k-points, and relaxed only where that promised a gain, this state lies 1.2 meV per Cu below parallel spins. Relaxing this order promised next to no gain, so its structure is the one to which the parallel start relaxed. The list leaves out further states, from +0.9 up.", "Band gap (r²SCAN): 1.74 eV, direct. That is in the zone of the magnetic cell, which is twice as large as the crystal's primitive cell and folds its bands."]}, "run_times": {"this_calculation": ["The learned potential PET-MAD, first guess at the structure, which DFT may not use (40 atoms): 17 s on 4 vCPUs (AMD EPYC).", "r²SCAN single point, 19 runs (spin-polarised): from 9 s (40 atoms, 12 k-points, light settings) to 96 s (40 atoms, 84 k-points) on 16 vCPUs, summing to 8.2 min.", "r²SCAN single point (40 atoms, 12 k-points, light settings): 58 s on 4 vCPUs (Intel Xeon).", "r²SCAN relaxation (40 atoms, 24 k-points, spin-polarised, 7 steps): 67 s on 16 vCPUs (Intel Xeon).", "r²SCAN single point with band energies, 2 runs (80 atoms, 42 k-points, spin-polarised): 85 s (bands at 5 k-points) and 4.2 min (bands at 35 k-points) on 16 vCPUs.", "Together these used 4.1 vCPU-hours."]}}